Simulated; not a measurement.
{"formula": "LaY2Ga4", "space_group": "Immm", "property": "optical response and colour of a metal", "method": {"name": "r²SCAN", "program": "dft", "known_error": "In our tests on 21 metals, its reflectance near 633 nm missed the measured one by 4 percentage points in the median, but by 19 to 28 in copper, TiN and AuAl₂, and in an earlier test by 38 in VN."}, "notes": ["The spectrum is that of independent particles, without local fields or spin–orbit coupling. The free electrons' damping isn't calculated, but taken as 0.1 eV. The transitions between bands are smeared by 0.1 eV, and their lifetimes, which would smooth peaks and dips, are left out.", "A reflectance is a flat surface's at normal incidence, and the colour is that of its mirror reflection in daylight. They and ε are means over polarisations. The film is free-standing and has that mean ε, and the sunlight is AM1.5G. The sphere is far smaller than the wavelength, and a value for a range is a mean over photon energy.", "r²SCAN misplaces the f levels of La, so the transitions from or to them are unreliable.", "The lowest plasmon is taken as the first energy at which ε₁ rises through zero with an ε₂ under 2, or under 5 if that zero is sharp. The strongest peak of energy loss can lie far higher. Over 8 eV ε₁ often grazes zero, so the plasmon can be many eV wide, and another zero could have counted. Its energy hasn't been tested against measurement."], "structure": {"cell": {"a": 4.167, "b": 4.404, "c": 18.269}, "sites": [["La", "2a", 0, 0, 0], ["Y", "4j", 0.5, 0, 0.1844], ["Ga", "4i", 0, 0, 0.4313], ["Ga", "4j", 0.5, 0, 0.3519]], "relaxed_in": "r²SCAN", "starting_structure": "a calculated one from the Alexandria database"}, "values": {"unscreened_plasma_energy_of_free_electrons_eV": 2.84, "least_unscreened_plasma_energy_over_polarisations_eV": 2.07, "polarisation_of_plasmon_and_onset": "along a", "lowest_plasmon_eV": 13.34, "interband_onset_eV": null, "reflectance_percent": {"450 nm": 41, "550 nm": 41, "633 nm": 50, "650 nm": 51}, "permittivity_at_633_nm": {"ε1": -1.4, "ε2": 15}, "interband_ε2": {"0.5 eV": 33, "0.75 eV": 30, "1 eV": 22, "1.25 eV": 21, "1.5 eV": 24, "2 eV": 13, "3 eV": 13, "5 eV": 9.7}, "plasmonic_quality_−ε1/ε2_at_633_nm": 0.09, "colour_CIELAB": {"L*": 71, "a*": 6, "b*": 1, "C*": 6}, "sunlight_absorbed_by_an_opaque_piece_percent": 51, "daylight_through_a_10_nm_film_percent": 35, "width_of_hyperbolic_range_eV": 0.0, "absorption_of_a_small_sphere_in_water_um2_per_um3": {"400 to 700 nm": 16, "700 to 1350 nm": 6.1}, "mean_interband_ε2_from_800_to_2500_nm": 25}, "ground_state": {"method": "r²SCAN", "program": "dft", "energy_above_hull_meV_per_atom": 7, "magnetic_order": "none"}, "notes_on_the_results": {"notes": ["The free electrons' plasma energy is 2.84 eV (3.6 along a, 2.6 along b and 2.1 along c). The plasmon is given for light polarised along a, where the crystal conducts best. That polarisation's ε₁ first rises through zero at 0.88 eV, but with an ε₂ of 21 that is too damped to count as a plasmon. The lowest zero that is sharp, or has little loss, is the plasmon at 13.34 eV.", "For light polarised along a, the ε₂ of the transitions between bands is already over 1 at 0.3 eV, the lowest energy that is looked at, so no onset is given. A clear window, in which it stays under 1 just above the plasmon, is looked for only where the plasmon lies under 5 eV.", "At 633 nm, by axis, ε is −1.1 + 12i along a, 5.1 + 13i along b and −8.2 + 19i along c. Depending on the polarisation, it reflects 48% along a, 41% along b and 63% along c, a contrast of 22 points.", "The absorption of a small sphere of it in water has no strong, clear peak between 0.5 and 5 eV, but rises to 51 μm² per μm³ by 5 eV. The sphere's plasmon needs ε₁ near −3.5 and a small ε₂.", "From 4.39 eV to 5.50 eV, ε₁ is negative for one polarisation and positive for another, and that is the widest of several such stretches. But to count as hyperbolic it has to be larger in size than ε₂ in both, and no such range is 0.05 eV wide. Within that stretch it comes nearest at 4.78 eV, where ε is −0.65 + 9.9i along a, 0.80 + 9.3i along b and −0.86 + 9.9i along c."]}, "run_times": {"this_property": ["r²SCAN single point with independent-particle optics (7 atoms, 392 k-points, 196-point k-mesh for the optics, 114 bands, k·p interpolation between the k-points): 66 s on 4 vCPUs (AMD EPYC)."]}}